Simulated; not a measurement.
{"formula": "Ca5Mg2Ga", "space_group": "Pbam", "property": "Bader charges", "method": {"name": "r²SCAN, with Bader's analysis of the density", "program": "our DFT code", "known_error": "In our tests on over 100 crystals, our DFT code's and VASP's mean charges of an element differed by 0.01 e in the median, and by about 0.3 e at most, in perchlorates, where our DFT code's match a calculation with all the electrons."}, "notes": ["Sites are numbered by element in the order of the structure's list, and are given only where an element's atoms differ by 0.05 e or more.", "A Bader charge is not an oxidation state: in a salt it's usually smaller, and in an alloy it also counts how the atoms share the space.", "Our own script averages the atoms' charges, and gives any maximum of the density on a bond between two like atoms of a non-metal or metalloid to those atoms.", "Electrons between the atoms, as in an electride, count as an atom's unless the density has a maximum there."], "structure": {"cell": {"a": 7.062, "b": 13.528, "c": 5.39}, "sites": [["Ca", "2a", 0, 0, 0], ["Ca", "4g", 0.1113, 0.2801, 0], ["Ca", "4h", 0.1635, 0.5977, 0.5], ["Mg", "4h", 0.1416, 0.8603, 0.5], ["Ga", "2c", 0, 0.5, 0]], "relaxed_in": "r²SCAN", "starting_structure": "a calculated one from the Alexandria database"}, "values": {"mean_charges_e": {"Ca": 1.17, "Mg": -1.71, "Ga": -2.45}, "charges_of_unlike_sites_e": {"Ca1": 1.2, "Ca2": 1.13, "Ca3": 1.21}, "mean_basin_volumes_Å3": {"Ca": 19.2, "Mg": 53.7, "Ga": 54.3}}, "ground_state": {"method": "r²SCAN", "program": "our DFT code", "energy_above_hull_meV_per_atom": 59, "magnetic_order": "none"}, "run_times": {"this_property": ["Our DFT code, r²SCAN single point with Bader charges (16 atoms, 180 k-points): 17 s on 16 vCPUs (AMD EPYC)."]}}